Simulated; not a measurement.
{"formula": "Ba2NiSi3", "space_group": "Fmmm", "property": "Bader charges", "method": {"name": "r²SCAN, with Bader's analysis of the density", "program": "our DFT code", "known_error": "In our tests on over 100 crystals, our DFT code's and VASP's mean charges of an element differed by 0.01 e in the median, and by about 0.3 e at most, in perchlorates, where our DFT code's match a calculation with all the electrons."}, "notes": ["A Bader charge is not an oxidation state: in a salt it's usually smaller, and in an alloy it also counts how the atoms share the space.", "Our own script averages the atoms' charges, and gives any maximum of the density on a bond between two like atoms of a non-metal or metalloid to those atoms.", "Electrons between the atoms, as in an electride, count as an atom's unless the density has a maximum there."], "caution": "The crystal's structure or ground state is in some doubt; see the notes after the results.", "values": {"mean_charges_e": {"Ba": 1.22, "Ni": -0.59, "Si": -0.61}, "mean_basin_volumes_Å3": {"Ba": 27.2, "Ni": 20.0, "Si": 24.6}}, "structure": {"cell": {"a": 8.231, "b": 10.093, "c": 14.258}, "sites": [["Ba", "8f", 0.25, 0.25, 0.25], ["Ba", "8h", 0, 0.2487, 0], ["Ni", "8i", 0, 0, 0.333], ["Si", "8i", 0, 0, 0.1712], ["Si", "16n", 0.2424, 0, 0.4144]], "relaxed_in": "r²SCAN", "starting_structure": "a calculated one from the Alexandria database"}, "ground_state": {"method": "r²SCAN", "program": "our DFT code", "energy_above_hull_meV_per_atom": 71, "magnetic_order": "none"}, "notes_on_the_results": {"notes": ["The remaining notes are on the crystal's structure and ground state.", "Another structure of this formula, a measured one (COD 4116209) in space group P-62m, lies 69 meV per atom below the crystal."]}, "run_times": {"this_property": ["Our DFT code, r²SCAN single point with Bader charges (12 atoms, 288 k-points): 44 s on 4 vCPUs (Intel Xeon)."]}}